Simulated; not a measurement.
{"formula": "ScHf4P5", "space_group": "R-3m", "property": "plasma frequency and Fermi velocity", "method": {"name": "r²SCAN", "program": "The DFT code and BoltzTraP2 26.3.1", "known_error": "In our tests on 28 metals, its plasma frequencies missed the measured ones by 13% in the median and were mostly too high, most of all in the magnets Fe and FeSn, at 1.7 and 2.6 times the measured."}, "notes": ["BoltzTraP2 interpolated the bands from 7334 irreducible k-points. The sums over the Fermi surface are at 300 K, without spin–orbit coupling. The plasma frequency is Drude's, unscreened. All electrons are taken to have one mean free path λ, which isn't calculated. Correlations that make electrons heavier are left out."], "values": {"plasma_frequency_eV": 4.95, "rms_fermi_velocity_1e5_m_per_s": 6.68, "resistivity_times_mean_free_path_1e-16_ohm_m2": 14.5, "lowest_plasma_frequency_eV": 4.07, "highest_plasma_frequency_eV": 5.33, "resistivity_times_mean_free_path_along_best_axis_1e-16_ohm_m2": 12.6, "resistivity_times_mean_free_path_along_worst_axis_1e-16_ohm_m2": 21.1}, "structure": {"cell": {"a": 3.706, "c": 45.366}, "sites": [["Sc", "3a", 0, 0, 0], ["Hf", "6c", 0, 0, 0.2007], ["Hf", "6c", 0, 0, 0.4011], ["P", "3b", 0, 0, 0.5], ["P", "6c", 0, 0, 0.1004], ["P", "6c", 0, 0, 0.2993]], "relaxed_in": "r²SCAN", "starting_structure": "a calculated one from the Alexandria database"}, "ground_state": {"method": "r²SCAN", "program": "dft", "energy_above_hull_meV_per_atom": 47, "magnetic_order": "none"}, "notes_on_the_results": {"notes": ["The plasma frequency is 5.33 eV in the ab plane and 4.07 along c, with a root mean square of 4.95. On their own k-mesh, these sums have 0.38 states per eV and atom at the Fermi level.", "The resistivity times λ is 12.6 × 10⁻¹⁶ Ω m² in the ab plane and 21.1 along c, with a harmonic mean of 14.5."]}, "run_times": {"this_property": ["r²SCAN single point with band energies (10 atoms, 242 k-points, bands at 44 k-points): 20 s on 4 vCPUs (AMD EPYC).", "r²SCAN single point with band energies, 13 runs (10 atoms, 242 k-points): from 10 s (bands at 160 k-points) to 50 s (bands at 1,118 k-points) on 16 vCPUs (AMD EPYC), summing to 7.4 min.", "BoltzTraP2, band interpolation and Boltzmann transport, 4 runs (10 atoms, 7 bands): from 6 s (44 irreducible k-points) to 34 s (2,236 irreducible k-points) on 4 vCPUs (AMD EPYC), summing to 61 s.", "BoltzTraP2, band interpolation and Boltzmann transport (10 atoms, 7 bands, 7,334 irreducible k-points): 3.7 min on 32 vCPUs (Intel Xeon).", "Together these used 4.0 vCPU-hours."]}}